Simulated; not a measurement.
{"formula": "Ni3Sn4", "space_group": "C2/m", "property": "the elastic constants, and the bulk, shear and Young's moduli", "method": {"name": "small strains, starting from the crystal as relaxed in BEEF-vdW", "program": "VASP 6.6.1", "run_in": "BEEF-vdW", "as_run": ["VASP strained the relaxed crystal, in BEEF-vdW."], "in_general": "The cell is strained slightly along each independent direction, its atoms are relaxed, and the elastic constants are read from the stresses, in the ground state's own method and magnetic order. The moduli are Hill's means for a dense polycrystal at 0 K. They say how a perfect crystal gives at first, and nothing of when it yields or breaks. Our DFT code, VASP or ABINIT gives the forces and stresses, and our own scripts fit the constants to them. Outside our DFT code they also relax the atoms, and they correct VASP's stress for its cutoff."}, "notes": ["VASP strained the relaxed crystal, in BEEF-vdW."], "values": {"bulk_modulus_in_GPa": 90, "shear_modulus_in_GPa": 45, "Young's_modulus_in_GPa": 115}, "structure": {"cell": {"a": 12.388, "b": 4.133, "c": 5.305, "beta": 105.25}, "sites": [["Ni", "2a", 0, 0, 0], ["Ni", "4i", 0.2164, 0, 0.3358], ["Sn", "4i", 0.1716, 0, 0.8117], ["Sn", "4i", 0.4274, 0, 0.6865]], "relaxed_in": "BEEF-vdW", "starting_structure": "a measured one from the Crystallography Open Database"}, "notes_on_the_results": {"notes": ["Elastic constants in GPa (atoms relaxed under strains of about 2%, x along a and y in the plane of a and b): C₁₁ = 160, C₁₂ = 57.9, C₁₃ = 54.0, C₂₂ = 138, C₂₃ = 72.2, C₃₃ = 149, C₄₄ = 56.2, C₅₅ = 45.3, C₆₆ = 41.7, C₁₅ = −20.2, C₂₅ = 5.6, C₃₅ = −4.8, C₄₆ = 8.3.", "A polycrystal, by Hill's mean: bulk modulus 90.1 GPa, shear modulus 44.5 GPa, Young's modulus 115 GPa, Poisson's ratio 0.29."]}, "run_times": {"this_calculation": ["The learned potential PET-OMat, finite-difference Hessian to precondition DFT's relaxation, 8 runs (7 atoms): 6 to 8 s each on 4 vCPUs (AMD EPYC), summing to 56 s.", "VASP, BEEF-vdW relaxation in a fixed cell for the elastic constants, 8 runs (7 atoms, 3,328 k-points): from 60 min (3 steps) to 5.2 h (5 steps) on 16 vCPUs (AMD EPYC), summing to 20 h.", "Together these used 320 vCPU-hours."]}}